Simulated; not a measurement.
{"formula": "Fe6CoIr", "space_group": "Cmmm", "property": "orbital make-up of the electronic states", "method": {"name": "r²SCAN, with Löwdin's projections of the states", "program": "our DFT code", "known_error": "In our tests on 61 crystals, our DFT code and VASP agreed within 0.05 eV on a centre and 1 point on a share nine times in ten, but another choice of orbitals often changes a share by 10 to 60% of itself, and typically moves a centre by 0.1 eV, or by 0.3 for an early metal's d and 0.7 for a metal's p."}, "notes": ["Our DFT code projects the states on free atoms' orbitals, made orthogonal by Löwdin's method, and our own script averages over energy, so counts and shares are approximate.", "A shell's centre is the mean energy of the middle 80% of its filled states, over all its element's atoms, and its marks are the means around their 10% and 90% points. Its count includes its share of the bonds, so a formally empty shell has one too.", "Energies are from the Fermi level, and states are counted down to −12 eV. A shell may have gaps between its marks, so its centre is a mean and needn't be a level. Weight in a distant band can pull a mark far out, and the centre too.", "Densities of states are of both spins, and are converged to about 5%, except beside narrow peaks and in dips. Those at the Fermi level are averaged over about 0.1 eV, so beside a steep edge they take in its tail.", "The rest of the states lies in shells that aren't named, such as most elements' outer s, or in no orbital, as between the atoms. Most metals' empty p shells aren't projected on, so their neighbours' counts and shares take in part of that weight.", "These states are calculated without spin–orbit coupling, which would split Ir 5d.", "The remaining notes are on the crystal's structure and ground state.", "r²SCAN puts the magnetic metals Cr, Fe and Co too low in energy beside many of their compounds, so one that has been made can seem unstable, most of all where that element is among its competing phases.", "The magnetic orders were compared without spin–orbit coupling, which is strong on Ir, and can change which is lowest.", "r²SCAN can give a metal moments that are too large, or that the real one lacks, and can choose the wrong order."], "structure": {"cell": {"a": 5.774, "b": 8.211, "c": 4.094}, "sites": [["Fe", "4e", 0.25, 0.25, 0], ["Fe", "4h", 0.2388, 0, 0.5], ["Fe", "4j", 0, 0.2521, 0.5], ["Co", "2a", 0, 0, 0], ["Ir", "2b", 0.5, 0, 0]], "relaxed_in": "r²SCAN", "starting_structure": "a calculated one from the Alexandria database"}, "values": {"filled_shells": {"Fe 3d": {"electrons_per_atom": 6.7, "centre_eV": -2.7, "lower_mark_eV": -4.9, "upper_mark_eV": -0.9}, "Co 3d": {"electrons_per_atom": 7.8, "centre_eV": -2.65, "lower_mark_eV": -4.7, "upper_mark_eV": -1.3}, "Ir 5d": {"electrons_per_atom": 8.1, "centre_eV": -3.47, "lower_mark_eV": -5.6, "upper_mark_eV": -1.0}}, "states_at_the_fermi_level_per_eV_per_atom": 0.3, "mean_states_per_eV_per_atom_in_ranges_from_the_fermi_level": {"−1.5 to 0 eV": 1.12, "−0.3 to 0 eV": 0.37, "0 to 0.3 eV": 0.38, "0 to 1.5 eV": 0.63}, "shares_at_the_fermi_level_percent": {"Fe 3d": 62, "Ir 5d": 10, "Co 3d": 7, "the rest": 21}, "states_at_the_fermi_level_per_eV_per_atom_of_its_element": {"Fe 3d": 0.25, "Co 3d": 0.17, "Ir 5d": 0.25}}, "ground_state": {"method": "r²SCAN", "program": "our DFT code", "energy_above_hull_meV_per_atom": 4, "magnetic_order": "ferromagnetic"}, "notes_on_the_results": {"notes": ["Within 1.5 eV of the Fermi level the density of states, per eV and atom and averaged over about 0.1 eV, is highest (1.89) at the lower end of that range. Within 1.5 eV of the Fermi level it is lowest (0.28) at +0.45 eV."]}, "run_times": {"this_property": ["Our DFT code, r²SCAN single point with density of states (8 atoms, 576 k-points, 3,136-point k-mesh for the density of states, spin-polarised): 62 s on 16 vCPUs (AMD EPYC)."]}}